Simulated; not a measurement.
{"material": "amorphous SiO₂/largely crystalline HfO₂ with an oxide layer of 75% Te and 25% Sr", "family": "dipole layers between amorphous silica and largely crystalline hafnia", "design": {"dopant": "Sr", "codopant": "Te", "share": 75}, "added_cations_1e14_per_cm2": {"Sr": 1.81, "Te": 5.44}, "method": "Learned potentials made this structure. NEP89 quenched the two films, and PET-MAD relaxed them, and then, with every mass set to 25 u, melted the middle of the stack at 5000 K, held it at 3200 K for 4.5 ps, cooled it to 1400 K in 9 ps and then to 100 K, and relaxed it. r²SCAN at 500 eV (PAW, Γ point, dipole correction) then relaxed it for up to 12 steps, towards 0.12 eV/Å. Atoms tagged 0 stayed where the potentials put them, and those tagged 2 moved as one body. The undoped stacks' and crystalline oxides' values were calculated beforehand in the DFT code, with the same PAW files. A threshold shift is the vacuum step of a blank, which is the same stack with a layer of HfO₂, less this stack's.", "check_against_measurements": "This method missed its check: for six elements, differences between mean shifts were 0.32 V off, where 0.25 was allowed and predicting no change gives 0.44. That supports a large change's direction, and not its size. The other quantities are unchecked. Measured with Sr alone, in other stacks: the most negative of five caps of unknown dose (Kirsch et al., Applied Physics Letters, 2008), whose shifts were 0.25 to 0.6 V in size (Sivasubramani et al., VLSI Symposium 2007). No measured shift was compared for Te.", "limits": "There is no silicon channel, gate metal or fixed charge, and the layer was put at the interface by hand. The potentials have no explicit long-range electrostatics. PET-MAD's energies favour large dipoles more than r²SCAN's do, so it probably exaggerates differences between layers. The slab's free faces can set its gap. The melt's height is fixed by an assumed volume for each oxide, which the added thickness mostly repeats.", "note": "This is one small glass. Its step scatters from glass to glass by 0.6 to 1.2 V, depending on the layer, so only the mean of many is a prediction. A state's shares are as the DFT code divides it among the atoms, and another division would give other shares.", "zero_of_the_shifts": "The blank only adds HfO₂ to HfO₂, which should shift nothing, yet its vacuum step lies 0.26 ± 0.05 V from that of the stack with no layer, for an unknown cause. So the zero of these shifts is unsure by about that much, and those from the blank were mostly more negative than the measured ones.", "threshold_shift_of_all_cells_V": {"mean": -0.873, "standard_error": 0.079, "cells": 127, "mean_from_the_stack_with_no_layer": -0.61}, "r2SCAN": {"vacuum_step_hafnia_less_silica_eV": 0.708, "slab_gap_eV": 1.977, "highest_filled_state_shares": {"O": 0.95, "Si": 0.0, "Hf": 0.05, "Te": 0.0, "Sr": 0.0}, "lowest_empty_state_shares": {"O": 0.45, "Si": 0.04, "Hf": 0.0, "Te": 0.51, "Sr": 0.0}, "threshold_shift_V": -2.326, "largest_force_left_eV_per_angstrom": 0.1, "dopants": {"Sr": {"effective_coordination_number": 5.66, "oxygen_bond_angstrom": 2.525, "share_of_its_oxygens_on_Si": 0.33, "share_of_its_oxygens_on_Hf": 0.44}, "Te": {"effective_coordination_number": 3.39, "oxygen_bond_angstrom": 1.922, "share_of_its_oxygens_on_Si": 0.44, "share_of_its_oxygens_on_Hf": 0.28}}, "Si_O_Si_bridges": 42, "oxygens_on_one_Si": 12, "O_O_bonds": 0}, "structure_from_the_learned_potentials": {"cell_angstrom": [10.5, 10.5, 30.0], "elements": "O O O O O O Si Si O Si Si O Si Si O O O Si O O O O O Si O Si O O O O O O Si O O Si Si Si O Si O O O O Si O O O Si O O Si Si Si O Si O O O Si O Si O O O Si O O O Si O O O Hf O Hf O O Hf O O O O O Hf Hf O O O O O O Hf O Hf O O O O Hf O O O O O O Hf Hf Hf Hf O O Hf O O O Hf Hf O O O Hf O O O Hf Hf Hf O Hf O O O Hf Hf O O Hf O O O O O Hf O O O O O Te O Te Te O O O Te Sr Sr Te O O O Te O O", "tags": "0100101101011100000011111000011001011101100101010000111000100011111111112112211222121222121121121111222111121211222221222121222221211211121121111111111111111111111111", "positions_angstrom": [[6.141, 8.973, 7.418], [10.324, 3.61, 11.822], [9.391, 1.949, 9.178], [10.166, 5.298, 6.372], [0.894, 7.726, 9.967], [6.963, 2.756, 8.53], [8.34, 3.193, 9.249], [3.73, 7.285, 16.049], [1.742, 6.793, 5.6], [4.406, 8.618, 10.591], [8.683, 5.002, 6.978], [7.098, 7.405, 12.881], [8.741, 3.618, 12.158], [4.457, 1.592, 12.287], [5.403, 3.307, 6.572], [3.148, 7.397, 7.776], [1.824, 9.548, 8.101], [3.17, 6.574, 6.372], [3.683, 3.306, 8.55], [4.172, 9.455, 9.167], [3.75, 0.138, 12.536], [8.27, 2.332, 13.061], [9.201, 7.244, 11.354], [3.554, 3.516, 10.167], [2.986, 8.594, 11.397], [0.199, 6.823, 6.122], [8.494, 9.266, 6.694], [4.538, 7.1, 5.643], [6.724, 8.22, 5.122], [6.05, 1.453, 12.021], [1.936, 4.061, 13.293], [7.877, 6.436, 6.756], [0.592, 8.653, 8.688], [2.096, 4.116, 10.59], [10.077, 9.801, 9.171], [9.014, 0.434, 9.624], [0.306, 7.459, 11.435], [6.436, 8.877, 13.01], [7.638, 0.006, 8.932], [7.87, 6.444, 11.85], [4.607, 7.078, 10.226], [3.407, 5.007, 6.623], [8.854, 4.558, 8.551], [0.908, 6.056, 12.035], [5.357, 8.448, 6.061], [3.681, 3.968, 17.272], [4.016, 9.436, 6.403], [8.666, 0.572, 11.187], [8.147, 7.855, 5.912], [7.968, 3.675, 6.292], [6.979, 1.038, 6.585], [7.304, 10.127, 7.405], [1.461, 6.74, 17.946], [5.45, 5.744, 10.018], [7.492, 10.114, 13.13], [4.506, 4.257, 7.539], [0.11, 7.644, 7.524], [5.345, 5.358, 8.452], [5.623, 9.073, 11.582], [3.329, 9.028, 7.851], [9.567, 7.525, 5.144], [6.842, 2.643, 6.92], [7.938, 3.41, 10.778], [1.534, 8.044, 18.981], [3.742, 2.095, 10.906], [7.591, 1.014, 12.332], [4.707, 4.505, 10.766], [2.838, 7.133, 14.767], [6.942, 6.031, 10.58], [1.2, 4.451, 11.886], [0.136, 2.792, 14.755], [0.656, 8.716, 12.462], [10.299, 3.542, 24.876], [3.337, 9.304, 19.57], [6.722, 8.839, 17.323], [10.297, 10.233, 23.35], [5.047, 9.114, 23.063], [6.846, 5.25, 21.204], [5.022, 6.673, 20.746], [5.046, 6.392, 22.864], [5.048, 3.863, 23.054], [6.795, 3.543, 24.873], [6.808, 2.535, 21.029], [8.547, 9.118, 23.058], [5.103, 1.385, 20.721], [6.797, 4.981, 23.344], [10.3, 6.349, 24.816], [10.295, 1.099, 24.827], [5.133, 2.792, 19.202], [1.546, 9.113, 23.059], [10.333, 5.254, 21.177], [3.217, 5.24, 21.139], [1.546, 7.64, 24.447], [3.353, 10.475, 21.213], [3.442, 3.936, 19.46], [8.548, 3.868, 23.061], [8.453, 0.056, 19.287], [10.325, 7.834, 20.874], [8.56, 5.363, 19.193], [6.768, 9.21, 19.491], [5.055, 1.142, 22.866], [8.547, 6.395, 22.861], [3.294, 8.789, 24.878], [6.742, 10.474, 21.194], [6.814, 7.762, 20.96], [5.08, 5.308, 19.322], [6.808, 4.012, 19.537], [1.547, 2.394, 24.452], [8.568, 6.68, 20.723], [5.046, 7.642, 24.45], [10.289, 2.517, 20.942], [7.657, 0.265, 15.808], [10.299, 4.979, 23.344], [3.298, 6.346, 24.819], [1.552, 6.39, 22.861], [10.295, 8.79, 24.874], [3.297, 10.227, 23.349], [10.199, 9.397, 19.391], [6.796, 6.349, 24.818], [6.797, 8.791, 24.876], [8.548, 1.147, 22.866], [1.567, 1.458, 20.729], [1.549, 3.86, 23.057], [8.514, 2.843, 19.198], [3.298, 3.54, 24.874], [3.298, 4.979, 23.344], [8.546, 7.645, 24.446], [5.049, 2.395, 24.448], [3.3, 1.098, 24.819], [8.527, 1.424, 20.744], [1.543, 1.14, 22.869], [8.535, 8.055, 19.137], [4.112, 8.814, 16.539], [6.797, 10.233, 23.351], [10.254, 3.95, 19.457], [1.595, 0.033, 19.293], [9.056, 5.045, 15.314], [8.548, 2.395, 24.453], [4.987, 8.084, 19.29], [10.272, 0.015, 21.161], [6.802, 1.1, 24.826], [6.712, 4.366, 17.329], [1.611, 2.98, 19.304], [1.498, 6.686, 20.833], [5.01, 0.047, 19.166], [4.009, 2.466, 13.561], [5.68, 8.898, 14.448], [10.114, 9.752, 17.32], [10.429, 3.77, 17.389], [9.41, 10.012, 15.603], [5.145, 6.344, 16.093], [5.741, 9.914, 16.154], [2.073, 2.469, 14.396], [3.373, 2.492, 20.965], [9.068, 8.246, 15.128], [0.219, 6.764, 17.003], [5.17, 4.407, 16.242], [8.193, 6.743, 17.008], [0.521, 6.668, 14.669], [9.264, 3.35, 16.011], [2.936, 6.668, 17.337], [1.426, 5.531, 19.086], [1.392, 0.937, 13.412], [1.976, 10.183, 11.87], [8.317, 5.099, 12.652], [3.196, 7.812, 20.982]]}, "structure_after_r2SCAN": {"cell_angstrom": [10.5, 10.5, 30.0], "elements": "O O O O O O Si Si O Si Si O Si Si O O O Si O O O O O Si O Si O O O O O O Si O O Si Si Si O Si O O O O Si O O O Si O O Si Si Si O Si O O O Si O Si O O O Si O O O Si O O O Hf O Hf O O Hf O O O O O Hf Hf O O O O O O Hf O Hf O O O O Hf O O O O O O Hf Hf Hf Hf O O Hf O O O Hf Hf O O O Hf O O O Hf Hf Hf O Hf O O O Hf Hf O O Hf O O O O O Hf O O O O O Te O Te Te O O O Te Sr Sr Te O O O Te O O", "tags": "0100101101011100000011111000011001011101100101010000111000100011111111112112211222121222121121121111222111121211222221222121222221211211121121111111111111111111111111", "positions_angstrom": [[6.141, 8.973, 7.418], [10.292, 3.618, 11.812], [9.391, 1.949, 9.178], [10.166, 5.298, 6.372], [0.879, 7.71, 9.96], [6.963, 2.756, 8.53], [8.339, 3.192, 9.262], [3.702, 7.086, 16.051], [1.742, 6.793, 5.6], [4.413, 8.606, 10.596], [8.683, 5.002, 6.978], [7.099, 7.386, 12.858], [8.716, 3.6, 12.178], [4.452, 1.544, 12.281], [5.403, 3.307, 6.572], [3.148, 7.397, 7.776], [1.824, 9.548, 8.101], [3.17, 6.574, 6.372], [3.683, 3.306, 8.55], [4.172, 9.455, 9.167], [3.741, 0.087, 12.498], [8.268, 2.305, 13.07], [9.24, 7.173, 11.371], [3.574, 3.478, 10.182], [2.981, 8.564, 11.369], [0.199, 6.823, 6.122], [8.494, 9.266, 6.694], [4.538, 7.1, 5.643], [6.724, 8.22, 5.122], [6.054, 1.416, 12.054], [1.832, 3.941, 13.372], [7.877, 6.436, 6.756], [0.592, 8.653, 8.688], [2.116, 4.038, 10.655], [10.077, 9.801, 9.171], [9.016, 0.431, 9.634], [0.343, 7.414, 11.453], [6.43, 8.848, 13.019], [7.638, 0.006, 8.932], [7.879, 6.419, 11.857], [4.626, 7.073, 10.205], [3.407, 5.007, 6.623], [8.854, 4.558, 8.551], [0.963, 6.016, 12.044], [5.357, 8.448, 6.061], [3.644, 3.799, 17.316], [4.016, 9.436, 6.403], [8.665, 0.566, 11.19], [8.147, 7.855, 5.912], [7.968, 3.675, 6.292], [6.979, 1.038, 6.585], [7.304, 10.127, 7.405], [1.448, 6.528, 18.001], [5.462, 5.734, 10.028], [7.512, 10.065, 13.123], [4.506, 4.257, 7.539], [0.11, 7.644, 7.524], [5.345, 5.358, 8.452], [5.632, 9.055, 11.577], [3.329, 9.028, 7.851], [9.567, 7.525, 5.144], [6.842, 2.643, 6.92], [7.926, 3.4, 10.782], [1.519, 7.823, 19.029], [3.802, 2.039, 10.861], [7.594, 0.977, 12.358], [4.719, 4.488, 10.757], [2.812, 6.964, 14.759], [6.961, 6.015, 10.57], [1.203, 4.396, 11.939], [0.139, 2.513, 14.863], [0.693, 8.686, 12.456], [10.258, 3.322, 24.941], [3.299, 9.087, 19.654], [6.685, 8.619, 17.368], [10.256, 10.013, 23.415], [5.007, 8.895, 23.128], [6.81, 5.039, 21.257], [4.985, 6.454, 20.817], [5.006, 6.173, 22.929], [5.007, 3.643, 23.119], [6.754, 3.324, 24.938], [6.769, 2.325, 21.084], [8.506, 8.898, 23.122], [5.061, 1.172, 20.786], [6.756, 4.762, 23.409], [10.259, 6.129, 24.88], [10.254, 0.88, 24.892], [5.091, 2.58, 19.254], [1.506, 8.893, 23.124], [10.303, 5.038, 21.224], [3.17, 5.025, 21.193], [1.506, 7.421, 24.512], [3.315, 10.274, 21.274], [3.395, 3.72, 19.532], [8.507, 3.648, 23.126], [8.424, -0.168, 19.35], [10.299, 7.617, 20.925], [8.525, 5.145, 19.254], [6.728, 8.988, 19.57], [5.014, 0.922, 22.931], [8.506, 6.175, 22.926], [3.253, 8.569, 24.942], [6.7, 10.263, 21.245], [6.776, 7.549, 21.026], [5.036, 5.09, 19.386], [6.768, 3.795, 19.605], [1.506, 2.174, 24.517], [8.53, 6.456, 20.794], [5.006, 7.422, 24.515], [10.248, 2.305, 21.014], [7.655, 0.003, 15.837], [10.259, 4.76, 23.409], [3.257, 6.126, 24.884], [1.511, 6.17, 22.926], [10.255, 8.57, 24.939], [3.256, 10.007, 23.414], [10.161, 9.172, 19.473], [6.756, 6.13, 24.883], [6.757, 8.571, 24.941], [8.508, 0.928, 22.931], [1.527, 1.238, 20.797], [1.508, 3.641, 23.122], [8.483, 2.62, 19.249], [3.258, 3.32, 24.939], [3.257, 4.759, 23.409], [8.506, 7.425, 24.511], [5.008, 2.176, 24.513], [3.259, 0.878, 24.884], [8.487, 1.204, 20.81], [1.502, 0.921, 22.934], [8.492, 7.828, 19.206], [4.115, 8.613, 16.516], [6.757, 10.013, 23.416], [10.215, 3.727, 19.539], [1.554, -0.191, 19.358], [9.082, 4.801, 15.312], [8.507, 2.175, 24.518], [4.944, 7.859, 19.356], [10.235, -0.199, 21.219], [6.761, 0.88, 24.891], [6.677, 4.206, 17.382], [1.564, 2.747, 19.352], [1.474, 6.462, 20.903], [4.967, -0.174, 19.221], [3.957, 2.422, 13.526], [5.657, 8.859, 14.433], [10.056, 9.473, 17.371], [10.393, 3.602, 17.437], [9.416, 9.781, 15.659], [5.095, 6.122, 16.076], [5.732, 9.726, 16.227], [2.042, 2.317, 14.442], [3.331, 2.287, 21.024], [9.07, 8.033, 15.148], [0.197, 6.549, 17.061], [5.14, 4.203, 16.304], [8.201, 6.541, 17.095], [0.501, 6.454, 14.748], [9.245, 3.146, 16.086], [2.899, 6.475, 17.332], [1.425, 5.313, 19.128], [1.398, 0.793, 13.416], [1.966, 10.139, 11.861], [8.275, 5.07, 12.675], [3.154, 7.603, 21.06]]}, "run_times": ["melt and quench of 2 cells with the learned potential PET-MAD, 64 runs (166 atoms): 2,461 to 4,590 s each on 4 vCPUs (AMD EPYC, Intel Xeon).", "r²SCAN relaxation, 128 runs (166 atoms): 135 to 1,340 s each on 16 vCPUs (AMD EPYC, Intel Xeon).", "HSE06 single point, 3 runs (166 atoms): 553 to 999 s each on 16 vCPUs (AMD EPYC, Intel Xeon)."]}